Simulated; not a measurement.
{"formula": "Ag4SbSe5", "space_group": "I4/m", "property": "Mössbauer parameters", "of": {"nucleus": "121Sb"}, "method": {"name": "r²SCAN", "program": "dft", "known_error": "In our tests its isomer shifts missed 16 measured ones by 0.5 mm/s on average, and its quadrupole couplings missed 83 measured ones of various elements, three of them Sb's, by 10% in the median."}, "notes": ["The parameters are for atoms at rest. Velocities are for the γ ray of 37.13 keV. The coupling is eQVzz, for the ground level's tabulated quadrupole moment Q of −543 mb (Stone, IAEA, INDC(NDS)-0833, 2021).", "The isomer shift is against InSb, from the density at the nucleus by a straight line that is fitted to the measured shifts of 16 sites. In our tests that line put InSb itself at +0.47 mm/s, and not at zero. How well it ranks similar crystals hasn't been tested.", "Spin–orbit coupling is left out, which can move the gradients at and beside Sb. In our tests it moved some heavy elements' by next to nothing, and Bi's in Bi₂Se₃ by over half."], "structure": {"cell": {"a": 8.867, "c": 5.528}, "sites": [["Ag", "8h", 0.2049, 0.3936, 0], ["Sb", "2a", 0, 0, 0], ["Se", "2b", 0, 0, 0.5], ["Se", "8h", 0.0864, 0.7004, 0]], "relaxed_in": "r²SCAN", "starting_structure": "a calculated one from the Alexandria database"}, "values": {"sites": {"Sb": {"isomer_shift_mm_per_s": -3.93, "quadrupole_coupling_mm_per_s": -2.16, "Vzz_1e21_V_per_m2": 4.94, "asymmetry": 0, "Vzz_axis": "along c (towards a neighbouring Se)"}}}, "ground_state": {"method": "r²SCAN", "program": "dft", "energy_above_hull_meV_per_atom": 27, "magnetic_order": "none"}, "notes_on_the_results": {"notes": ["By Löwdin's projections, Sb's valence shell holds 1.76 s and 2.54 p electrons, of which the p orbital along the axis of Vzz holds 0.83 electrons, and the two across it 0.85 each on average. These counts move charge from anions to cations, so they compare only between sites with like neighbours, and to about 0.03 electron. In our tests an imbalance of under 0.2 electron followed the gradient poorly. In a few test crystals an s electron was worth about −19 mm/s of shift, and a p electron +1."]}, "run_times": {"this_property": ["r²SCAN single point with electric field gradients, 2 runs (10 atoms): 10 s (864 k-points) and 22 s (2,048 k-points) on 16 vCPUs (AMD EPYC).", "r²SCAN single point (10 atoms, 384 k-points): 31 s on 4 vCPUs (AMD EPYC).", "Together these used 11 vCPU-minutes."]}}